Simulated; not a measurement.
{"formula": "NiPd14Ga", "space_group": "Amm2", "property": "Bader charges", "method": {"name": "r²SCAN, with Bader's analysis of the density", "program": "our DFT code", "known_error": "In our tests on over 100 crystals, our DFT code's and VASP's mean charges of an element differed by 0.01 e in the median, and by about 0.3 e at most, in perchlorates, where our DFT code's match a calculation with all the electrons."}, "notes": ["Sites are numbered by element in the order of the structure's list, and are given only where an element's atoms differ by 0.05 e or more.", "A Bader charge is not an oxidation state: in a salt it's usually smaller, and in an alloy it also counts how the atoms share the space.", "Our own script averages the atoms' charges, and gives any maximum of the density on a bond between two like atoms of a non-metal or metalloid to those atoms.", "Electrons between the atoms, as in an electride, count as an atom's unless the density has a maximum there.", "The remaining notes are on the crystal's structure and ground state.", "r²SCAN can give a metal moments that are too large, or that the real one lacks, and can choose the wrong order."], "structure": {"cell": {"a": 8.976, "b": 5.555, "c": 9.435}, "sites": [["Ni", "2a", 0, 0, 0], ["Pd", "2b", 0.5, 0, 0.1403], ["Pd", "2b", 0.5, 0, 0.6407], ["Pd", "4c", 0.2505, 0, 0.3124], ["Pd", "4c", 0.2503, 0, 0.8134], ["Pd", "4d", 0, 0.2505, 0.2494], ["Pd", "4e", 0.5, 0.2498, 0.3925], ["Pd", "8f", 0.2356, 0.2493, 0.5602], ["Ga", "2a", 0, 0, 0.4902]], "relaxed_in": "r²SCAN", "starting_structure": "a calculated one from the Alexandria database"}, "values": {"mean_charges_e": {"Ni": 0.38, "Pd": -0.08, "Ga": 0.7}, "charges_of_unlike_sites_e": {"Pd1": -0.02, "Pd2": -0.03, "Pd3": -0.05, "Pd4": -0.04, "Pd5": -0.17, "Pd6": -0.02, "Pd7": -0.12}, "mean_basin_volumes_Å3": {"Ni": 11.2, "Pd": 15.2, "Ga": 11.6}}, "ground_state": {"method": "r²SCAN", "program": "our DFT code", "energy_above_hull_meV_per_atom": 36, "magnetic_order": "ferromagnetic"}, "run_times": {"this_property": ["Our DFT code, r²SCAN single point with Bader charges, with its SCF unconverged (16 atoms, 1,008 k-points, spin-polarised): 16 min on 16 vCPUs (AMD EPYC).", "Our DFT code, r²SCAN single point with Bader charges (16 atoms, 1,008 k-points, spin-polarised): 13 min on 32 vCPUs (Intel Xeon).", "Together these used 11 vCPU-hours."]}}